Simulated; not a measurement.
{"formula": "Y2Ir4Ga3Sn", "space_group": "P-4m2", "property": "orbital make-up of the electronic states", "method": {"name": "r²SCAN, with Löwdin's projections of the states", "program": "our DFT code", "known_error": "In our tests on 61 crystals, our DFT code and VASP agreed within 0.05 eV on a centre and 1 point on a share nine times in ten, but another choice of orbitals often changes a share by 10 to 60% of itself, and typically moves a centre by 0.1 eV, or by 0.3 for an early metal's d and 0.7 for a metal's p."}, "notes": ["Our DFT code projects the states on free atoms' orbitals, made orthogonal by Löwdin's method, and our own script averages over energy, so counts and shares are approximate.", "A shell's centre is the mean energy of the middle 80% of its filled states, over all its element's atoms, and its marks are the means around their 10% and 90% points. Its count includes its share of the bonds, so a formally empty shell has one too.", "Energies are from the Fermi level, and states are counted down to −12 eV, or −17 for Y 4d, Ga 4s, Ga 4p, Sn 5s and Sn 5p. A shell may have gaps between its marks, so its centre is a mean and needn't be a level. Weight in a distant band can pull a mark far out, and the centre too.", "Densities of states are of both spins, and are converged to about 5%, except beside narrow peaks and in dips. Those at the Fermi level are averaged over about 0.1 eV, so beside a steep edge they take in its tail.", "The rest of the states lies in shells that aren't named, such as most elements' outer s, or in no orbital, as between the atoms. Most metals' empty p shells aren't projected on, so their neighbours' counts and shares take in part of that weight.", "The d shell of Y is wide enough to take in part of the neighbours' states, so its weight in the filled states and at the Fermi level can be too high.", "These states are calculated without spin–orbit coupling, which would split Ir 5d and Sn 5p."], "structure": {"cell": {"a": 4.248, "c": 10.373}, "sites": [["Y", "2g", 0, 0.5, 0.2246], ["Ir", "1a", 0, 0, 0], ["Ir", "1b", 0.5, 0.5, 0], ["Ir", "2g", 0, 0.5, 0.6423], ["Ga", "1c", 0.5, 0.5, 0.5], ["Ga", "2g", 0, 0.5, 0.8765], ["Sn", "1d", 0, 0, 0.5]], "relaxed_in": "r²SCAN", "starting_structure": "a calculated one from the Alexandria database"}, "values": {"filled_shells": {"Y 4d": {"electrons_per_atom": 1.8, "centre_eV": -2.87, "lower_mark_eV": -6.9, "upper_mark_eV": -0.4}, "Ir 5d": {"electrons_per_atom": 8.1, "centre_eV": -2.72, "lower_mark_eV": -4.8, "upper_mark_eV": -1.3}, "Ga 4s": {"electrons_per_atom": 1.1, "centre_eV": -7.27, "lower_mark_eV": -9.3, "upper_mark_eV": -2.9}, "Ga 4p": {"electrons_per_atom": 2.3, "centre_eV": -3.55, "lower_mark_eV": -6.7, "upper_mark_eV": -0.8}, "Sn 5s": {"electrons_per_atom": 1.3, "centre_eV": -8.42, "lower_mark_eV": -10.5, "upper_mark_eV": -3.4}, "Sn 5p": {"electrons_per_atom": 2.5, "centre_eV": -4.19, "lower_mark_eV": -7.6, "upper_mark_eV": -0.9}}, "states_at_the_fermi_level_per_eV_per_atom": 0.42, "mean_states_per_eV_per_atom_in_ranges_from_the_fermi_level": {"−1.5 to 0 eV": 0.52, "−0.3 to 0 eV": 0.41, "0 to 0.3 eV": 0.48, "0 to 1.5 eV": 0.47}, "shares_at_the_fermi_level_percent": {"Ir 5d": 34, "Y 4d": 23, "Ga 4p": 20, "Sn 5p": 10, "Ga 4s": 3, "Sn 5s": 1, "the rest": 8}, "states_at_the_fermi_level_per_eV_per_atom_of_its_element": {"Y 4d": 0.5, "Ir 5d": 0.36, "Ga 4s": 0.048, "Ga 4p": 0.28, "Sn 5s": 0.038, "Sn 5p": 0.42}}, "ground_state": {"method": "r²SCAN", "program": "our DFT code", "energy_above_hull_meV_per_atom": 36, "magnetic_order": "none"}, "notes_on_the_results": {"notes": ["Within 1.5 eV of the Fermi level the density of states, per eV and atom and averaged over about 0.1 eV, is highest (0.99) at the lower end of that range. Within 1.5 eV of the Fermi level it is lowest (0.38) at +1.20 eV."]}, "run_times": {"this_property": ["Our DFT code, r²SCAN single point with density of states (10 atoms, 324 k-points, 1,792-point k-mesh for the density of states): 34 s on 16 vCPUs (AMD EPYC)."]}}